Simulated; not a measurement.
{"formula": "GdMnSbO6", "space_group": "P312", "property": "altermagnetism and spin splitting", "method": {"name": "r²SCAN+U (U = 1.7 eV on Mn)", "program": "dft", "known_error": "Its classing of a given order agreed with a second analysis for all 137 antiferromagnets in our tests, so it is as sure as the calculated order and structure."}, "notes": ["These values belong to the calculated collinear order, which may well not be the real one, and another order would have others.", "The values leave out spin–orbit coupling.", "The remaining notes are on the crystal's structure and ground state.", "In our tests on oxides, the gap in r²SCAN with a U missed measured ones by 0.5 eV on average, and was about as often too wide as too narrow.", "r²SCAN+U can choose the wrong magnetic order, or give one to a crystal that really has none."], "values": {"is_altermagnet": false, "largest_spin_moment_within_a_sphere_μB": 6.88}, "structure": {"cell": {"a": 5.093, "c": 4.969}, "sites": [["Gd", "1a", 0, 0, 0], ["Mn", "1d", "1/3", "2/3", 0.5], ["Sb", "1f", "2/3", "1/3", 0.5], ["O", "6l", 0.0108, 0.3714, 0.2841]], "relaxed_in": "r²SCAN+U (U = 1.7 eV on Mn)", "starting_structure": "a guess, made by putting other elements into another crystal's structure, and relaxing or resizing it with learned potentials"}, "ground_state": {"method": "r²SCAN+U", "program": "dft", "energy_above_hull_meV_per_atom": 0, "magnetic_order": "antiferromagnetic"}, "notes_on_the_results": {"notes": ["In the calculated order, Mn spins are opposed in all of the Mn–Mn pairs at 4.97 Å and in 2/3 at 5.09 Å. In the calculated order, Gd spins are opposed in all of the Gd–Gd pairs at 4.97 Å and in 2/3 at 5.09 Å. The real crystal's pattern can be another.", "It isn't an altermagnet, since a translation takes one spin's atoms to the other's, which makes the two spins' bands the same at every k-point. None of the orders that were searched is one."]}}